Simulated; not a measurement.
{"formula": "NaCd2ScF8", "space_group": "Cmmm", "property": "relaxed structure and formation energy", "method": {"name": "r²SCAN", "program": "dft", "known_error": "On oxides and halides in our tests, it missed measured formation enthalpies by 0.07 eV per atom and volumes by 1% on average. Its competing phases and elements may have used any of our builds. Put on one zero, their energies agreed within 0.13 meV per atom in nine of ten, but about one magnetic run in fifty ended in another state."}, "notes": ["A learned potential took the relaxation's first steps, and DFT finished it. No distortion of lower symmetry was looked for, except any that an order of spins or orbitals brings, so the crystal may be unstable against one.", "The hull is built from a list of measured and predicted phases of these elements, in the same method. Most of those were relaxed by a learned potential and then loosely by DFT, which in a few left the potential's cell as it was.", "In our tests the cohesive energies of 22 transition metals missed by 0.4 eV per atom on average, and a compound carries its elements' errors in proportion.", "A label such as F1 counts that element's sites, in the structure's order.", "The formation energy is relative to bcc Na, hcp Cd, hcp Sc (ferromagnetic in r²SCAN, unlike the real metal; the moments lower that metal by about 40 meV per Sc atom) and F₂ molecules.", "Our list of phases has no other structure of this formula, so none was compared.", "The gap of a halide in r²SCAN is typically 25 to 35% too narrow, by our tests."], "structure": {"cell": {"a": 7.086, "b": 7.132, "c": 6.897}, "sites": [["Na", "2a", 0, 0, 0], ["Cd", "4l", 0, 0.5, 0.2463], ["Sc", "2d", 0, 0, 0.5], ["F", "4g", 0.3057, 0, 0], ["F", "4h", 0.2904, 0, 0.5], ["F", "8n", 0, 0.1898, 0.2848]], "relaxed_in": "r²SCAN", "before_relaxation": {"source": "a calculated one from the Alexandria database", "space_group": "Cmmm", "cell": {"a": 7.203, "b": 7.252, "c": 6.998}, "sites": [["Na", "2a", 0, 0, 0], ["Cd", "4l", 0, 0.5, 0.2459], ["Sc", "2d", 0, 0, 0.5], ["F", "4g", 0.3067, 0, 0], ["F", "4h", 0.2901, 0, 0.5], ["F", "8n", 0, 0.1891, 0.2869]]}}, "values": {"formation_energy_eV_per_atom": -3.143, "energy_above_hull_meV_per_atom": 37, "cohesive_energy_eV_per_atom": 4.33, "band_gap_eV": 5.19, "gap_is_direct": false, "least_direct_gap_eV": 5.22, "density_g_per_cm3": 4.24, "volume_Å3_per_atom": 14.52, "magnetic_order": "none", "dimensions_of_bonding": 3, "is_polar": false, "nearest_neighbours_Å": {"Sc–F": 2.01, "Na–F": 2.17, "Cd–F": 2.19}, "neighbours": {"Na": "6 F (2 at 2.17 and 4 at 2.39 Å) [NaF₆ octahedron, uneven bonds, angles 69 to 111°]", "Cd": "6 F (2 at 2.19, 2 at 2.23 and 2 at 2.30 Å) [CdF₆ octahedron, angles 78 to 101°]", "Sc": "6 F (4 at 2.01 and 2 at 2.06 Å) [ScF₆ octahedron, angles 85 to 95°]", "F1": "1 Na at 2.17 Å and 2 Cd at 2.19 Å", "F2": "1 Sc at 2.06 Å and 2 Cd at 2.30 Å", "F3": "1 Sc at 2.01 Å, 1 Cd at 2.23 Å and 1 Na at 2.39 Å"}, "shortest_distances_of_other_pairs_Å": {"Cd–Cd": 3.4, "Na–Sc": 3.45, "Na–Cd": 3.93, "Cd–Sc": 3.95}, "lowest_mixture_of_other_formulas": [{"formula": "CdF2", "space_group": "Fm-3m", "share_of_atoms": 0.5, "formation_energy_eV_per_atom": -2.495, "structure_is_from": "the Materials Project"}, {"formula": "NaScF4", "space_group": "P3_1", "share_of_atoms": 0.5, "formation_energy_eV_per_atom": -3.865}], "energy_above_that_mixture_meV_per_atom": 37}, "notes_on_the_results": {"notes": ["Through its 6 F, Na shares edges with 2 Sc, and corners with 8 Cd. Through its 6 F, Cd shares edges with 2 Cd, and corners with 4 Na and 4 Sc. Through its 6 F, Sc shares edges with 2 Na, and corners with 8 Cd.", "No moments survive from a start with parallel spins.", "The band gap is indirect, from the zone-boundary point k = (0.5, 0.5, 0) to Γ. The least direct gap lies at Γ. Here k is in the reciprocal axes of the conventional cell."]}, "run_times": {"relaxation_and_ground_state": ["The learned potential PET-MAD, first guess at the structure, which DFT may not use (12 atoms): 17 s on 4 vCPUs (Intel Xeon).", "r²SCAN single point, 2 runs (12 atoms): 12 s (72 k-points, spin-polarised) and 15 s (216 k-points) on 4 vCPUs (Intel Xeon).", "r²SCAN relaxation (12 atoms, 72 k-points, 4 steps): 7 s on 4 vCPUs (AMD EPYC).", "r²SCAN single point with band energies, 2 runs (12 atoms, 72 k-points): 5 s (bands at 19 k-points) and 16 s (bands at 79 k-points) on 4 vCPUs.", "Together these used 4.8 vCPU-minutes."]}}